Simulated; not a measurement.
{"formula": "SrMo2O2(P2O7)2", "space_group": "P2_1/c", "property": "effective masses", "method": {"name": "r²SCAN+U without spin–orbit coupling or phonons, as the bare bands' conductivity masses, averaged over each edge's carriers at 300 K", "program": "The DFT code and BoltzTraP2 26.3.1"}, "notes": ["A carrier's mass is the harmonic mean over directions.", "The distance to the next band is the least at one k-point, among the states within 0.1 eV of the edge.", "The moments are held in their order, which a real crystal may have lost at 300 K. Another order, even of nearly the same energy, can halve or double a heavy mass.", "Values are capped at 50 mₑ. A heavier mass is only rough, and the interpolation's noise can make it far too light.", "These masses can depend strongly on the U, and with the same U two codes differed by a quarter in one of our tests. Real carriers in such a crystal may hop as small polarons, which are left out.", "Coordinates of k are in the reciprocal axes of the conventional cell.", "The remaining notes are on the crystal's structure and ground state.", "The gap in r²SCAN+U may be too narrow, but a U on Mo or W can also open a gap in a crystal that is really a metal.", "r²SCAN+U can choose the wrong magnetic order, or give one to a crystal that really has none.", "A U can give moments to a compound with one d electron that really has none, as it does the metal SrVO₃, and VO₂, whose ions really pair."], "caution": "Some of these results are doubtful; see the notes after them.", "values": {"electron_mass_mₑ": "over 50", "electron_masses_by_direction_mₑ": {"along b": 44, "at 8° from a": "over 50", "at 8° from the normal to the ab plane": "over 50"}, "electron_density_of_states_mass_mₑ": 25, "effective_density_of_conduction_states_at_300_K_per_cm3": 3.2e+21, "conduction_bottom_at": "Γ", "distance_to_the_next_conduction_band_of_its_spin_eV": 0.0, "hole_mass_mₑ": "over 50", "hole_masses_by_direction_mₑ": {"at 2° from c": "over 50", "along b": "over 50", "at 2° from the normal to the bc plane": "over 50"}, "hole_density_of_states_mass_mₑ": 24, "effective_density_of_valence_states_at_300_K_per_cm3": 3e+21, "valence_top_at": "near k = (0.22, 0, −0.52)", "distance_to_the_next_valence_band_of_its_spin_eV": 0.0}, "structure": {"cell": {"a": 7.956, "b": 7.76, "c": 12.309, "beta": 129.27}, "sites": [["Sr", "2a", 0, 0, 0], ["Mo", "4e", 0.3909, 0.2187, 0.8373], ["P", "4e", 0.038, 0.615, 0.2138], ["P", "4e", 0.3456, 0.0981, 0.5638], ["O", "4e", 0.0823, 0.1506, 0.2284], ["O", "4e", 0.0988, 0.7308, 0.6743], ["O", "4e", 0.1372, 0.0048, 0.4312], ["O", "4e", 0.2206, 0.0124, 0.8118], ["O", "4e", 0.2773, 0.2046, 0.6349], ["O", "4e", 0.369, 0.6214, 0.585], ["O", "4e", 0.4289, 0.2202, 0.5106], ["O", "4e", 0.4953, 0.0406, 0.3385]], "relaxed_in": "r²SCAN+U (U = 2.7 eV on Mo)", "starting_structure": "a calculated one from the Materials Project"}, "ground_state": {"method": "r²SCAN+U", "program": "dft", "energy_above_hull_meV_per_atom": 0, "magnetic_order": "antiferromagnetic"}, "notes_on_the_results": {"notes": ["Electrons, whose edge lies at Γ: 44.5 mₑ along b, 86 at 8° from a and 190 at 8° from the normal to the ab plane, with a harmonic mean of 77. Their density-of-states mass, with all bands and valleys, is 25.1 mₑ. At the edge's own wavevector, the next band of its spin lies 0.02 eV higher. Among the states within 0.1 eV of the edge, that vertical distance falls to zero.", "Holes, whose edge lies at a point near k = (0.22, 0, −0.52): 54 mₑ at 2° from c, 150 along b and 820 at 2° from the normal to the bc plane, with a harmonic mean of 110. Their density-of-states mass, with all bands and valleys, is 24.4 mₑ. At the edge's own wavevector, the next band of its spin lies 0.02 eV lower. Among the states within 0.1 eV of the edge, that vertical distance falls to zero.", "HSE06 puts the conduction bottom near k = (0.22, 0, −0.52), so the electrons' masses may differ from these.", "The interpolation failed our checks on a uniform k-mesh of 96 points, so these masses are from one of 240, with any finer points near the band edges."], "on_the_method": {"known_error": "We have no test on magnets or on bands as narrow as its electrons' and holes', whose masses depend strongly on the functional and the U, and whose real carriers often hop as small polarons."}}, "run_times": {"this_property": ["r²SCAN+U single point with band energies, 11 runs (46 atoms, 72 k-points, spin-polarised): from 74 s (bands at 1 k-point) to 6.3 min (bands at 320 k-points) on 16 vCPUs (AMD EPYC), summing to 40 min.", "BoltzTraP2, band interpolation and Boltzmann transport, 2 runs (46 atoms, 12 bands): 4 s (82 irreducible k-points) and 6 s (237 irreducible k-points) on 4 vCPUs (Intel Xeon).", "Together these used 11 vCPU-hours."]}}